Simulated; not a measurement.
{"formula": "Hf2PdSb3", "space_group": "P-4m2", "property": "dilute substitutional solute", "of": {"solute": "As"}, "method": {"name": "r²SCAN supercell, relaxed in a fixed cell and corrected for its strain", "program": "dft", "known_error": "In pure non-magnetic metals, plain r²SCAN missed 22 measured heats of solution by 0.13 eV on average and up to 0.5, 32 changes of volume by 0.6 Å³ and up to 3.8, with transition metals' the worst, and 18 bindings with a vacancy by 0.07 eV and up to 0.2, and all three heats at saturation were 0.3 to 0.7 eV too high; no compound was checked."}, "notes": ["One atom of As took the place of one of Pd or Sb or Hf in a supercell of 48 atoms that repeats every 11.1 Å, and the atoms were relaxed in the fixed cell. Each of four unlike sites was calculated.", "An element's sites are numbered in the order in which the structure lists them.", "The values leave out spin–orbit coupling."], "caution": "Some of these results are doubtful; see the notes after them.", "values": {"replaces": "Pd", "heat_of_solution_from_its_element_eV": -1.77, "chemical_potential_of_the_replaced_atom_for_that_heat_from_its_element_eV": -1.09, "heat_of_solution_at_saturation_eV": -0.4, "change_of_volume_Å3_per_solute_atom": 0.4}, "structure": {"cell": {"a": 3.934, "c": 8.568}, "sites": [["Hf", "2g", 0, 0.5, 0.2622], ["Pd", "1a", 0, 0, 0], ["Sb", "1b", 0.5, 0.5, 0], ["Sb", "2g", 0, 0.5, 0.6209]], "relaxed_in": "r²SCAN", "starting_structure": "a calculated one from the Materials Project"}, "ground_state": {"method": "r²SCAN", "program": "dft", "energy_above_hull_meV_per_atom": 91, "magnetic_order": "none"}, "notes_on_the_results": {"notes": ["Its heat of solution on Pd is −1.77 eV, counted from black As (space group Cmce, not its usual form), so dissolving it gives off heat. By these energies the host lies above a mixture of other phases, and so can't grow in equilibrium. The conditions that those would set stand in for its growth, with a chemical potential, counted from the element at 0 K, of −1.09 eV for Pd. The heat would be −0.66 eV on Sb2, −0.52 eV on Sb1 and 1.40 eV on Hf. At saturation the heat on Pd is −0.40 eV, with chemical potentials, counted from the elements at 0 K, of −1.36 eV for As and −1.09 eV for Pd, in equilibrium with solid HfSb from the Materials Project, solid Hf₅Sb₉ from the Materials Project, solid Hf₃Pd₄Sb₄ from OQMD and solid Hf₂SbAs (structure by analogy). That heat depends on how stable solid Hf₃Pd₄Sb₄ and solid Hf₂SbAs really are, for which only a predicted structure was used. With little or no cost even then, it may dissolve far beyond the dilute limit, or form a compound that isn't listed. The host lies 91 meV per atom above its competing phases of other formulas, and is taken as level with them for the chemical potentials, which is a convention: setting them by the host and some of those phases could move a heat by many times that much.", "With the As on Pd, relaxing moves the nearest atoms: 4 Sb by 0.08 Å outwards; 4 Hf by 0.08 Å inwards. The As stays on the site, and as nearest neighbours has 4 Sb at 2.86 Å and 4 Hf at 2.90 Å. By the cell's stress and the host's bulk modulus, each atom of As would swell the crystal by 0.4 Å³, or 2% of a mean atom's volume. This state has no moments, and no run started with one on the solute.", "On Sb2 the As would change the volume by −6.5 Å³, and has 5 Hf at 2.80 to 2.98 Å and 4 Sb at 3.53 Å. On Sb1 it would change the volume by −7.6 Å³, and has 4 Pd at 2.74 Å and 4 Hf at 2.86 Å. On Hf it would change the volume by +6.1 Å³, ends 0.93 Å off the site, and has 1 Pd at 2.53 Å, 2 Sb at 2.66 Å and 1 Hf at 2.95 Å.", "No site between the atoms was calculated. Each cell was relaxed again after the As had been pushed 0.3 Å off its place, so that no symmetry could hold it. That lowered the cell's energy by 0.40 eV for the lone As on Hf, and the results above are for that form. A lower form may still have been missed. Zero-point motion and the entropy of vibrations are left out."]}, "run_times": {"this_property": ["Choice of a supercell: 2 s on 16 vCPUs (AMD EPYC).", "r²SCAN single point, 3 runs (6 atoms, 1,024 k-points): 17 to 20 s each on 4 vCPUs (AMD EPYC), summing to 55 s.", "r²SCAN single point, 10 runs (48 atoms): from 32 s (16 k-points, spin-polarised) to 5.8 min (128 k-points) on 16 vCPUs, summing to 19 min.", "r²SCAN relaxation in a fixed cell, 13 runs (48 atoms, 16 k-points): from 30 s (5 steps) to 4.0 min (11 steps) on 16 vCPUs, summing to 18 min.", "Together these used 9.9 vCPU-hours.", "Its runs, timed or not, include those on the perfect crystal, but not any shared ones behind its elements' energies and its competing phases."]}}